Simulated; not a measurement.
{"material": "amorphous SiO₂/largely crystalline HfO₂ with an oxide layer of 50% Eu and 50% Lu, at 10.9×10¹⁴ cations/cm²", "family": "thinner and thicker dipole layers between amorphous silica and largely crystalline hafnia", "design": {"dopant": "Eu", "codopant": "Lu", "share": 50, "cations": 12}, "added_cations_1e14_per_cm2": {"Eu": 5.44, "Lu": 5.44}, "method": "Learned potentials made this structure. NEP89 quenched the two films, and PET-MAD relaxed them, and then, with every mass set to 25 u, melted the middle of the stack at 5000 K, held it at 3200 K for 4.5 ps, cooled it to 1400 K in 9 ps and then to 100 K, and relaxed it. r²SCAN in VASP at 420 eV (PAW, Γ point, dipole correction) then relaxed it for up to 12 steps, towards 0.12 eV/Å. Atoms tagged 0 stayed where the potentials put them, and those tagged 2 moved as one body. A threshold shift is the vacuum step of a blank, which is the same stack with a layer of HfO₂, less this stack's. The learned potential is poor for open 4f shells, so it melted Y in place of Eu, and only the DFT relaxation tells the two apart. There Eu is trivalent, with its 4f electrons held in the core, so their levels are left out of the gap. Our DFT code has no PAW file of Eu, Gd or Yb with 4f in the core, so VASP calculated these cells. The undoped ones are our DFT code's. The blank's layer has as many cations as this one. What HSE06 adds to the blank is taken from a blank with eight. No cell was tested for whether bonds still join the silica to the hafnia.", "check_against_measurements": "At this dose the method failed its check. With La, Al and Y, mean shifts from the blank were 0.37 V off, where predicting no shift gives 0.29, though the three came out in the measured order. From the stack with no layer, which wasn't the check's zero, they were 0.20 V off. The measured values were interpolated or scaled from other doses, and the other elements and quantities are unchecked at this one. No measured shift was compared for Eu. No measured shift was compared for Lu.", "limits": "There is no silicon channel, gate metal or fixed charge, and the layer was put at the interface by hand. The potentials have no explicit long-range electrostatics. PET-MAD's energies favour large dipoles more than r²SCAN's do, so it probably exaggerates differences between layers. The slab's free faces can set its gap. The melt's height is fixed by an assumed volume for each oxide, which the added thickness mostly repeats.", "note": "This is one small glass. Its step scatters from glass to glass by 0.6 to 1.2 V, depending on the layer, so only the mean of many is a prediction. A state's shares are of its weight inside VASP's PAW spheres, and another division would give other shares.", "zero_of_the_shifts": "The blank only adds HfO₂ to HfO₂, which should shift nothing, yet its vacuum step lies 0.41 ± 0.05 V from that of the stack with no layer, for an unknown cause. So the zero of these shifts is unsure by about that much, and those from the blank were mostly more negative than the measured ones.", "threshold_shift_of_all_cells_V": {"mean": -0.545, "standard_error": 0.083, "cells": 128, "mean_from_the_stack_with_no_layer": -0.135}, "r2SCAN": {"vacuum_step_hafnia_less_silica_eV": -1.739, "slab_gap_eV": 3.926, "highest_filled_state_shares": {"O": 0.91, "Si": 0.0, "Hf": 0.0, "Lu": 0.04, "Eu": 0.04}, "lowest_empty_state_shares": {"O": 0.15, "Si": 0.0, "Hf": 0.85, "Lu": 0.0, "Eu": 0.0}, "threshold_shift_V": -0.004, "largest_force_left_eV_per_angstrom": 0.579, "dopants": {"Eu": {"effective_coordination_number": 5.24, "oxygen_bond_angstrom": 2.298, "share_of_its_oxygens_on_Si": 0.43, "share_of_its_oxygens_on_Hf": 0.36}, "Lu": {"effective_coordination_number": 4.86, "oxygen_bond_angstrom": 2.164, "share_of_its_oxygens_on_Si": 0.43, "share_of_its_oxygens_on_Hf": 0.24}}, "Si_O_Si_bridges": 41, "oxygens_on_one_Si": 14, "O_O_bonds": 0}, "structure_from_the_learned_potentials": {"cell_angstrom": [10.5, 10.5, 30.0], "elements": "O O O O Si O O Si Si Si O O Si O O O O Si Si O O O O O Si Si O Si O O O O O Si Si Si O Si Si Si Si O O O O O O Si O O O O O O O O O O Si Si Si O O Si O O Si O O O Si O O O O O Hf O O Hf O O O O Hf O O O O O O O Hf O Hf O Hf O O Hf O O Hf Hf Hf Hf O Hf Hf O O Hf O O Hf O O O O O O Hf Hf O Hf O O O O O Hf Hf Hf O O Hf O Hf O O Hf O O O O O O O Lu Eu Eu O O Lu O O Lu O Eu Lu Eu O O O O Eu Eu Lu O O O Lu O O", "tags": "101101000001100010010001011001010111111110001101100101011110111010010001211112222122122111112211122211121112211212122121211121121212222212211222111111111111111111111111111111", "positions_angstrom": [[2.336, 6.267, 10.223], [8.428, 9.501, 7.203], [1.227, 2.59, 9.419], [5.084, 1.51, 15.088], [6.46, 1.243, 5.726], [8.818, 8.681, 11.963], [7.334, 5.438, 5.443], [0.918, 10.482, 6.24], [5.293, 10.36, 7.971], [8.407, 6.592, 5.902], [3.147, 2.494, 5.809], [9.142, 4.728, 12.837], [7.496, 8.262, 11.168], [2.041, 4.934, 5.78], [6.105, 4.55, 7.693], [6.341, 0.931, 7.319], [5.07, 10.327, 9.557], [0.314, 2.493, 8.053], [7.405, 8.448, 7.898], [1.83, 10.027, 9.885], [0.814, 1.424, 6.963], [8.409, 8.034, 5.071], [5.873, 8.886, 7.51], [4.79, 5.342, 9.808], [0.693, 5.272, 6.647], [4.885, 9.374, 10.842], [5.624, 2.222, 11.972], [3.574, 0.929, 5.854], [9.287, 2.164, 8.446], [5.242, 2.724, 9.444], [3.861, 0.274, 7.33], [3.744, 10.133, 11.774], [2.281, 0.068, 5.342], [0.559, 9.443, 9.033], [3.19, 7.844, 16.213], [10.499, 5.099, 12.0], [9.146, 5.912, 15.261], [0.908, 6.454, 9.478], [9.022, 1.242, 9.773], [8.588, 4.618, 14.428], [2.112, 10.257, 11.46], [7.872, 6.982, 7.394], [10.147, 10.115, 5.292], [5.003, 0.852, 5.056], [6.25, 9.267, 11.658], [0.317, 7.949, 9.568], [0.218, 3.897, 7.312], [6.429, 2.469, 10.584], [1.962, 1.404, 11.732], [9.927, 5.966, 5.876], [1.153, 6.205, 7.875], [7.057, 6.778, 11.568], [7.592, 0.254, 5.066], [1.311, 9.392, 12.488], [3.555, 4.084, 7.82], [7.456, 1.246, 10.142], [4.305, 7.918, 10.443], [7.233, 3.829, 10.769], [0.879, 2.418, 11.009], [6.264, 4.364, 6.061], [3.883, 6.374, 10.667], [9.766, 10.334, 9.43], [10.373, 5.581, 10.431], [4.898, 4.13, 8.734], [9.871, 1.841, 11.054], [6.743, 2.852, 5.612], [3.355, 4.049, 6.194], [0.99, 3.771, 11.908], [0.94, 9.397, 7.444], [4.732, 4.597, 5.506], [8.635, 9.6, 5.593], [7.544, 8.464, 9.52], [4.584, 9.566, 23.128], [6.996, 8.305, 16.42], [0.512, 2.644, 19.11], [8.379, 6.084, 19.391], [9.716, 4.313, 19.584], [7.353, 0.82, 24.888], [2.055, 9.565, 22.922], [0.813, 2.567, 24.51], [7.353, 7.822, 24.9], [4.152, 0.945, 17.519], [7.353, 4.315, 24.894], [4.91, 4.321, 24.937], [4.284, 0.668, 19.447], [4.91, 7.815, 24.939], [4.588, 2.569, 23.123], [8.413, 7.874, 21.239], [3.413, 2.668, 19.316], [9.414, 7.628, 17.588], [3.245, 4.366, 21.252], [3.204, 0.816, 21.244], [6.058, 2.567, 24.517], [9.832, 9.566, 23.131], [4.529, 4.435, 19.158], [0.405, 9.504, 19.308], [7.23, 2.551, 20.88], [4.911, 0.819, 24.939], [7.304, 6.075, 22.939], [6.057, 9.566, 24.52], [0.472, 6.072, 19.215], [3.234, 7.766, 21.206], [9.816, 0.833, 19.524], [0.808, 6.067, 24.513], [1.921, 2.645, 20.774], [1.778, 9.523, 20.843], [5.96, 1.014, 20.608], [3.47, 7.817, 23.408], [6.052, 6.068, 24.52], [0.712, 4.311, 21.031], [9.476, 4.524, 17.588], [8.717, 7.819, 23.421], [0.734, 0.882, 20.968], [7.303, 9.568, 22.935], [6.994, 6.084, 20.794], [4.587, 6.069, 23.12], [10.165, 4.321, 24.941], [7.22, 0.714, 16.592], [2.106, 7.82, 24.886], [5.638, 9.555, 19.07], [9.833, 6.07, 23.127], [1.897, 6.033, 20.801], [7.042, 9.604, 20.702], [10.088, 0.665, 17.483], [3.473, 4.318, 23.405], [3.409, 3.425, 14.154], [5.253, 3.723, 17.361], [2.06, 2.57, 22.922], [5.915, 7.845, 20.927], [2.106, 4.314, 24.879], [4.447, 7.808, 19.415], [3.475, 0.817, 23.405], [8.721, 4.319, 23.42], [10.166, 0.818, 24.94], [9.836, 2.571, 23.127], [0.812, 9.565, 24.512], [0.701, 7.754, 21.102], [8.723, 0.818, 23.417], [2.106, 0.815, 24.876], [8.424, 4.34, 21.292], [9.747, 7.821, 19.636], [2.057, 6.074, 22.926], [10.164, 7.815, 24.944], [7.308, 2.573, 22.933], [4.376, 7.867, 17.323], [3.096, 9.505, 19.317], [8.397, 9.619, 19.211], [3.302, 9.337, 15.533], [3.366, 2.72, 16.292], [5.364, 9.93, 16.511], [7.648, 6.43, 17.18], [5.969, 4.145, 20.545], [8.454, 0.768, 21.268], [2.731, 5.312, 13.695], [6.949, 4.592, 14.288], [8.852, 3.184, 15.183], [6.372, 5.017, 12.203], [3.234, 6.016, 19.201], [0.04, 2.712, 16.672], [8.632, 9.605, 16.813], [4.071, 1.621, 13.224], [0.806, 6.163, 12.936], [4.153, 5.828, 12.18], [1.675, 4.214, 16.468], [1.735, 7.883, 16.953], [10.273, 8.262, 13.394], [0.529, 6.034, 16.925], [1.293, 10.03, 16.475], [3.18, 6.603, 15.193], [10.176, 9.344, 15.27], [1.722, 1.482, 15.874], [6.68, 2.596, 15.942], [8.462, 2.538, 19.329], [5.816, 6.182, 19.001]]}, "structure_after_r2SCAN": {"cell_angstrom": [10.5, 10.5, 30.0], "elements": "O O O O Si O O Si Si Si O O Si O O O O Si Si O O O O O Si Si O Si O O O O O Si Si Si O Si Si Si Si O O O O O O Si O O O O O O O O O O Si Si Si O O Si O O Si O O O Si O O O O O Hf O O Hf O O O O Hf O O O O O O O Hf O Hf O Hf O O Hf O O Hf Hf Hf Hf O Hf Hf O O Hf O O Hf O O O O O O Hf Hf O Hf O O O O O Hf Hf Hf O O Hf O Hf O O Hf O O O O O O O Lu Eu Eu O O Lu O O Lu O Eu Lu Eu O O O O Eu Eu Lu O O O Lu O O", "tags": "101101000001100010010001011001010111111110001101100101011110111010010001211112222122122111112211122211121112211212122121211121121212222212211222111111111111111111111111111111", "positions_angstrom": [[2.362, 6.352, 10.182], [8.428, 9.501, 7.203], [1.242, 2.556, 9.406], [5.426, 1.73, 14.906], [6.46, 1.243, 5.726], [8.781, 8.713, 11.866], [7.334, 5.438, 5.443], [0.918, 10.482, 6.24], [5.293, 10.36, 7.971], [8.407, 6.592, 5.902], [3.147, 2.494, 5.809], [9.214, 4.825, 12.548], [7.451, 8.224, 11.144], [2.041, 4.934, 5.78], [6.105, 4.55, 7.693], [6.341, 0.931, 7.319], [5.128, 10.378, 9.554], [0.314, 2.493, 8.053], [7.405, 8.448, 7.898], [1.855, 10.053, 9.809], [0.814, 1.424, 6.963], [8.409, 8.034, 5.071], [5.873, 8.886, 7.51], [4.773, 5.299, 9.86], [0.693, 5.272, 6.647], [4.909, 9.386, 10.797], [5.592, 2.169, 11.908], [3.574, 0.929, 5.854], [9.287, 2.164, 8.446], [5.237, 2.705, 9.394], [3.861, 0.274, 7.33], [3.759, 10.117, 11.705], [2.281, 0.068, 5.342], [0.552, 9.458, 9.023], [3.468, 8.239, 15.819], [10.645, 5.094, 11.847], [9.337, 6.221, 14.796], [0.944, 6.502, 9.437], [9.014, 1.244, 9.768], [8.73, 4.864, 14.096], [2.144, 10.215, 11.387], [7.872, 6.982, 7.394], [10.147, 10.115, 5.292], [5.003, 0.852, 5.056], [6.232, 9.233, 11.672], [0.304, 7.967, 9.564], [0.218, 3.897, 7.312], [6.41, 2.465, 10.551], [1.936, 1.342, 11.722], [9.927, 5.966, 5.876], [1.153, 6.205, 7.875], [7.018, 6.742, 11.563], [7.592, 0.254, 5.066], [1.376, 9.258, 12.347], [3.555, 4.084, 7.82], [7.456, 1.255, 10.136], [4.365, 7.958, 10.257], [7.162, 3.854, 10.756], [0.89, 2.365, 10.985], [6.264, 4.364, 6.061], [3.897, 6.454, 10.62], [9.76, 10.34, 9.422], [10.453, 5.531, 10.299], [4.898, 4.13, 8.734], [9.866, 1.842, 11.052], [6.743, 2.852, 5.612], [3.355, 4.049, 6.194], [1.07, 3.728, 11.857], [0.94, 9.397, 7.444], [4.732, 4.597, 5.506], [8.635, 9.6, 5.593], [7.503, 8.441, 9.511], [4.965, 9.852, 22.592], [7.403, 8.621, 15.92], [0.902, 2.95, 18.607], [8.756, 6.354, 18.916], [10.114, 4.619, 19.086], [7.734, 1.106, 24.352], [2.436, 9.85, 22.386], [1.194, 2.852, 23.974], [7.734, 8.108, 24.364], [4.207, 1.088, 17.088], [7.734, 4.601, 24.358], [5.291, 4.606, 24.401], [4.626, 0.93, 18.974], [5.29, 8.1, 24.403], [4.969, 2.854, 22.587], [8.786, 8.169, 20.733], [3.762, 2.966, 18.791], [9.763, 7.927, 17.143], [3.655, 4.658, 20.716], [3.587, 1.13, 20.737], [6.439, 2.853, 23.981], [10.212, 9.852, 22.595], [4.89, 4.729, 18.768], [0.712, 9.811, 18.921], [7.631, 2.845, 20.353], [5.292, 1.105, 24.403], [7.685, 6.361, 22.403], [6.438, 9.852, 23.984], [0.856, 6.384, 18.756], [3.626, 8.004, 20.715], [10.211, 1.146, 19.037], [1.189, 6.353, 23.977], [2.29, 2.938, 20.25], [2.127, 9.804, 20.354], [6.364, 1.331, 20.036], [3.851, 8.102, 22.872], [6.433, 6.353, 23.984], [1.115, 4.604, 20.522], [9.92, 4.87, 17.103], [9.098, 8.104, 22.886], [1.132, 1.205, 20.46], [7.684, 9.854, 22.399], [7.373, 6.373, 20.298], [4.968, 6.354, 22.584], [10.546, 4.606, 24.405], [7.621, 1.035, 16.282], [2.487, 8.106, 24.35], [5.986, 9.85, 18.567], [10.214, 6.356, 22.591], [2.277, 6.336, 20.295], [7.412, 9.912, 20.174], [10.553, 0.934, 17.011], [3.854, 4.604, 22.869], [4.027, 3.693, 13.949], [5.606, 3.947, 17.009], [2.441, 2.855, 22.386], [6.309, 8.151, 20.396], [2.487, 4.599, 24.343], [4.814, 8.092, 18.936], [3.856, 1.103, 22.869], [9.102, 4.605, 22.884], [10.547, 1.104, 24.404], [10.216, 2.856, 22.591], [1.192, 9.85, 23.976], [1.088, 8.03, 20.618], [9.104, 1.104, 22.881], [2.487, 1.1, 24.34], [8.829, 4.613, 20.78], [10.116, 8.106, 19.164], [2.438, 6.359, 22.39], [10.545, 8.101, 24.408], [7.689, 2.858, 22.397], [4.731, 8.147, 16.832], [3.484, 9.752, 18.916], [8.755, 9.924, 18.712], [3.641, 9.632, 14.978], [3.761, 2.962, 16.018], [5.747, 10.224, 16.033], [7.942, 6.686, 16.683], [6.373, 4.438, 20.096], [8.843, 1.076, 20.746], [2.801, 5.329, 13.728], [7.093, 4.831, 14.161], [9.074, 3.458, 14.852], [6.189, 5.016, 12.136], [3.585, 6.303, 18.682], [0.366, 3.014, 16.136], [8.999, 9.904, 16.422], [4.01, 1.578, 13.224], [0.957, 6.114, 12.812], [4.134, 6.022, 12.165], [2.022, 4.512, 15.748], [2.106, 8.448, 16.686], [10.25, 8.182, 13.26], [0.986, 6.463, 16.492], [1.651, 10.4, 15.881], [3.131, 6.934, 14.966], [10.48, 9.599, 14.925], [2.157, 1.8, 15.154], [6.997, 2.874, 15.617], [8.864, 2.852, 18.802], [6.158, 6.452, 18.55]]}, "run_times": ["melt and quench of 2 cells with the learned potential PET-MAD, 64 runs (174 atoms): 2,977 to 5,186 s each on 4 vCPUs (AMD EPYC, Intel Xeon).", "r²SCAN relaxation in VASP, 128 runs (174 atoms): 2,202 to 7,858 s each on 16 vCPUs (AMD EPYC, Intel Xeon).", "HSE06 single point in VASP, 4 runs (174 atoms): 1,638 to 2,605 s each on 16 vCPUs (AMD EPYC, Intel Xeon)."]}